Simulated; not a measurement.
{"formula": "MgP2", "space_group": "P4_32_12", "property": "self-trapping of a carrier as a small polaron", "of": {"carrier": "hole"}, "method": {"name": "r²SCAN supercell at one k-point, searched from several distortions in PBEsol, with the carrier's self-interaction avoided by taking its energy from an orbital of the distorted, neutral cell and its forces from a run with a twentieth of it, and corrected for the cell's size", "program": "VASP 6.6.1, with our DFT code for the permittivities, and pydefect 0.10.1 for the correction", "known_error": "In 34 cases in oxides and halides, of which only three were free holes, it agreed with measurement on whether a carrier traps itself."}, "notes": ["A starting distortion around a single atom was calculated for P and Mg.", "The remaining notes are on the crystal's structure and ground state.", "The gap in r²SCAN is typically 20 to 30% too narrow, by our tests."], "values": {"trapping_energy_eV": 0.0}, "structure": {"cell": {"a": 5.31, "c": 19.639}, "sites": [["Mg", "8b", 0.1256, 0.3535, 0.1991], ["P", "8b", 0.0191, 0.0225, 0.6272], ["P", "8b", 0.196, 0.7199, 0.436]], "relaxed_in": "r²SCAN", "starting_structure": "a guess, made by putting other elements into another crystal's structure, and relaxing or resizing it with learned potentials"}, "ground_state": {"method": "r²SCAN", "program": "our DFT code", "energy_above_hull_meV_per_atom": 60, "magnetic_order": "none"}, "notes_on_the_results": {"notes": ["The supercell has 96 atoms, and its images lie 10.6 Å apart. In that cell, at one mean-value k-point, away from Γ, VASP relaxed seven starting distortions with PBEsol, and then with r²SCAN the two lowest that stayed localised and the likeliest that didn't. In r²SCAN, at that k-point, the undistorted cell's highest filled orbital is 89% on P and 11% on Mg, counting only what lies within spheres about the atoms. The hole's level is the energy of the highest filled orbital of the distorted, neutral cell.", "A localised hole is only metastable, and costs 0.06 eV more than a free one at the valence-band top. So the trapping energy is given as 0, though that cost is within this method's error. Its level lies 0.13 eV above that edge, and the distortion costs 0.19 eV.", "The carrier is shared by two P that were already bonded, and hold 21% and 19% of its orbital. Their bond shortens from 2.21 to 2.18 Å. The first P's 2 bonds to Mg, of 2.57 Å, lengthen by between 0.04 and 0.11 Å.", "These energies already include pydefect's correction for the cell's small size, mostly for the ions' polarisation beyond it. It lowers the hole's energy by 0.03 eV and deepens its level by 0.06 eV, but those parts depend on the supercell, and only the totals belong to the crystal. The correction uses a high-frequency permittivity of 6.2 to 7.2 by axis, and a static permittivity of 8.1 to 8.8 by axis."]}, "run_times": {"this_property": ["Our DFT code, r²SCAN single point (24 atoms, 18 k-points): 14 s on 4 vCPUs (AMD EPYC).", "Our DFT code, r²SCAN DFPT Γ-point phonons, permittivity and Born charges with their ground state (24 atoms, 32 k-points, further k-points of its own for the field's response): 2.0 min on 16 vCPUs (AMD EPYC).", "pydefect, finite-size charge corrections, 7 runs: 4 to 15 s each on 4 vCPUs (AMD EPYC), summing to 78 s."]}}